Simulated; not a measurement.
{"formula": "CsNiP3O9", "space_group": "R3", "property": "altermagnetism and spin splitting", "method": {"name": "r²SCAN+U (U = 2.4 eV on Ni)", "program": "dft", "known_error": "Its classing of a given order agreed with a second analysis for all 137 antiferromagnets in our tests, so it is as sure as the calculated order and structure."}, "notes": ["The remaining notes are on the crystal's structure and ground state.", "In our tests on oxides of divalent Mn or Ni, the gap in r²SCAN with a U was mostly too narrow, by up to 1.8 eV.", "r²SCAN+U can choose the wrong magnetic order, or give one to a crystal that really has none."], "caution": "The crystal's structure or ground state is in some doubt; see the notes after the results.", "structure": {"cell": {"a": 10.252, "c": 7.43}, "sites": [["Cs", "3a", 0, 0, 0], ["Ni", "3a", 0, 0, 0.4993], ["P", "9b", 0.095, 0.7595, 0.3389], ["O", "9b", 0.0122, 0.6606, 0.5153], ["O", "9b", 0.0913, 0.9024, 0.3399], ["O", "9b", 0.1896, 0.0914, 0.6576]], "relaxed_in": "r²SCAN+U (U = 2.4 eV on Ni)", "starting_structure": "a calculated one from the Open Quantum Materials Database"}, "values": {"is_altermagnet": false, "largest_spin_moment_within_a_sphere_μB": 1.76}, "ground_state": {"method": "r²SCAN+U", "program": "dft", "energy_above_hull_meV_per_atom": 0, "magnetic_order": "antiferromagnetic"}, "notes_on_the_results": {"notes": ["In the calculated order, spins are opposed in all of the Ni–Ni pairs at 6.42 Å and in all at 7.43 Å. The real crystal's pattern can be another.", "It isn't an altermagnet, since a translation takes one spin's atoms to the other's, which makes the two spins' bands the same at every k-point. None of the orders that were searched is one.", "The remaining notes are on the crystal's structure and ground state.", "The crystal's relaxation moved far from the starting structure."]}}